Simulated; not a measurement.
{"formula": "SrCa8Sb6", "space_group": "R-3", "property": "surface energy and band edges", "of": {"face": "(0 0 0 1)", "termination": "3 Ca, with 3 Sb at 0.89 Å beneath it as cut"}, "method": {"name": "r²SCAN+rVV10 on a slab, with HSE06 for the band edges that are marked so", "program": "dft", "known_error": "In our tests on ten faces, ionisation energies were on average 0.4 eV off in HSE06 and 0.8 in r²SCAN, and up to 1.1 and 1.7 too low (MgO), and seven faces' affinities 0.3 and 0.4 eV off on average, and up to 0.9 and 1.2; the surface energy is untested."}, "notes": ["The cut breaks 8.9 Ca–Sb (3.24 Å) bonds per nm², besides 13.3 Ca–Ca (3.77 Å) contacts, for the two new faces together.", "The slab is bare and stoichiometric. A learned potential (PET-OMat) chose its cut and starting positions, from which r²SCAN+rVV10 relaxed it, with its middle held. A reconstruction may have been missed.", "The values leave out spin–orbit coupling.", "The remaining notes are on the crystal's structure and ground state.", "The gap in r²SCAN+rVV10 is typically 20 to 30% too narrow, by our tests."], "structure": {"cell": {"a": 8.846, "c": 22.796}, "sites": [["Sr", "3a", 0, 0, 0], ["Ca", "6c", 0, 0, 0.3331], ["Ca", "18f", 0.0011, 0.3322, 0.1151], ["Sb", "18f", 0.0009, 0.3378, 0.924]], "relaxed_in": "r²SCAN+rVV10", "starting_structure": "a calculated one from the Alexandria database", "slab": {"atoms": 45, "thickness_A": 22.8, "surface_cell": {"a": 8.85, "b": 8.85, "gamma": 120.0}}}, "values": {"surface_energy_J_per_m2": 0.58, "ionisation_energy_eV": 3.07, "electron_affinity_eV": 1.77, "ionisation_energy_hse06_eV": 3.11, "electron_affinity_hse06_eV": 1.58, "gap_at_face_eV": 1.3, "tensile_surface_stress_averaged_over_directions_N_per_m": 0.6, "outer_atoms_move_out_from_slab_middle_A": {"Ca": -0.12}}, "ground_state": {"method": "r²SCAN+rVV10", "program": "dft", "energy_above_hull_meV_per_atom": 25, "magnetic_order": "none"}, "run_times": {"this_property": ["The learned potential PET-OMat, first guess at the structure, which DFT may not use (15 atoms): 8 s on 4 vCPUs (AMD EPYC).", "The learned potential PET-OMat, screening and relaxations of candidate slabs, 3 runs (at most 128 atoms): from 37 s (1 face) to 5.9 min (13 faces) on 16 vCPUs, summing to 7.6 min.", "r²SCAN+rVV10 relaxation in a fixed cell, 6 runs (cell with vacuum): from 20 s (30 atoms, 4 k-points, 5 steps) to 2.9 min (105 atoms, 2 k-points, 7 steps) on 16 vCPUs (Intel Xeon), summing to 9.1 min.", "r²SCAN+rVV10 single point, 9 runs: from 14 s (15 atoms, 42 k-points) to 1.7 min (105 atoms, 3 k-points, cell with vacuum) on 16 vCPUs (Intel Xeon), summing to 6.6 min.", "r²SCAN+rVV10 single point, 3 runs: from 20 s (15 atoms, 30 k-points) to 26 s (30 atoms, 4 k-points, cell with vacuum) on 4 vCPUs (Intel Xeon), summing to 68 s.", "r²SCAN+rVV10 single point with band energies, 3 runs (cell with vacuum): from 55 s (45 atoms, 9 k-points, bands at 8 k-points) to 4.4 min (75 atoms, 6 k-points, bands at 14 k-points) on 16 vCPUs (Intel Xeon), summing to 9.0 min.", "r²SCAN+rVV10 single point with band energies, 2 runs (15 atoms, bands at 1 k-point): 12 s (16 k-points) and 14 s (3×3×3 k-mesh) on 4 vCPUs (Intel Xeon).", "HSE06 single point with band energies (15 atoms, 3×3×3 k-mesh, bands at 2 k-points): 49 s on 16 vCPUs (Intel Xeon).", "HSE06 single point, 3 runs (cell with vacuum): from 66 s (30 atoms, 4 k-points) to 4.5 min (75 atoms, 2 k-points) on 16 vCPUs (Intel Xeon), summing to 8.2 min.", "Together these used 11 vCPU-hours.", "These runs were for 3 cuts of its faces together."]}}